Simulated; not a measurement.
{"formula": "Mo2C", "space_group": "P-31m", "property": "dilute substitutional solute", "of": {"solute": "Cr"}, "method": {"name": "r²SCAN supercell, relaxed in a fixed cell and corrected for its strain", "program": "dft", "known_error": "In pure non-magnetic metals, plain r²SCAN missed 22 measured heats of solution by 0.13 eV on average and up to 0.5, 32 changes of volume by 0.6 Å³ and up to 3.8, with transition metals' the worst, and 18 bindings with a vacancy by 0.07 eV and up to 0.2, and all three heats at saturation were 0.3 to 0.7 eV too high; no compound was checked."}, "notes": ["One atom of Cr took the place of one of Mo or C in a supercell of 72 atoms that repeats every 9.5 Å, and the atoms were relaxed in the fixed cell. Each of three unlike sites was calculated.", "An element's sites are numbered in the order in which the structure lists them."], "caution": "Some of these results are doubtful; see the notes after them.", "structure": {"cell": {"a": 5.214, "c": 4.756}, "sites": [["Mo", "6k", 0.3333, 0, 0.2485], ["C", "1a", 0, 0, 0], ["C", "2d", "1/3", "2/3", 0.5]], "relaxed_in": "r²SCAN", "starting_structure": "a calculated one from the Open Quantum Materials Database"}, "values": {"replaces": "Mo", "heat_of_solution_from_its_element_eV": 0.28, "chemical_potential_of_the_replaced_atom_for_that_heat_from_its_element_eV": -0.02, "heat_of_solution_at_saturation_eV": 0.28, "change_of_volume_Å3_per_solute_atom": -2.0, "solute_moment_μB": 2.1}, "ground_state": {"method": "r²SCAN", "program": "dft", "energy_above_hull_meV_per_atom": 19, "magnetic_order": "none"}, "notes_on_the_results": {"notes": ["Its heat of solution on Mo is 0.28 eV, counted from antiferromagnetic bcc Cr (space group Im-3m). That is for the growth of the host that favours the solute most, with a chemical potential, counted from the element at 0 K, of −0.02 eV for Mo, in equilibrium with solid MoC from the Materials Project. The heat would be 3.63 eV on C1 and 4.54 eV on C2, in the growth that favours each. So those differences needn't be site preferences. The Cr prefers the site of Mo to that of C1 by 3.39 eV where the host is grown poorest in Mo, and the site of Mo to that of C1 by 3.33 eV where it is poorest in C. None of the compounds of Cr that were calculated would form first in that growth, so the heat at saturation is the same. The higher the heat at saturation, the less dissolves. r²SCAN puts the magnetic metal Cr too low in energy beside many of its compounds, so a heat that is counted from it may be some tenths of an eV too high, above all where the solute loses its moment.", "With the Cr on Mo, relaxing moves the nearest atoms: 3 C by 0.05 Å inwards. The Cr stays on the site, and as nearest neighbours has 3 C at 2.04 to 2.06 Å. By the cell's stress and the host's bulk modulus, each atom of Cr would shrink the crystal by 2.0 Å³, or 16% of a mean atom's volume. The Cr has a moment of 2.07 μB. A real solute's may fluctuate or be screened, which this calculation can't show, and its size and heat depend on it. The cell has a net moment of 2.28 μB, along the solute's.", "On C1 the Cr would change the volume by +8.1 Å³, ends 1.10 Å off the site, has next to no moment, and has 3 Mo at 2.20 Å. On C2 it would change the volume by +10.7 Å³, has next to no moment, and has 6 Mo at 2.25 to 2.43 Å.", "No site between the atoms was calculated. Each cell was relaxed again after the Cr had been pushed 0.3 Å off its place, so that no symmetry could hold it. That lowered the cell's energy by 1.20 eV for the lone Cr on C1 and 0.12 eV for the lone Cr on C2, and the results above are for those forms. A lower form may still have been missed. Zero-point motion and the entropy of vibrations are left out.", "The remaining notes are on the crystal's structure and ground state.", "The crystal lies 19 meV per atom above another structure of this formula, one from the Materials Project in space group Pbcn."]}, "run_times": {"this_property": ["Choice of a supercell: 2 s on 16 vCPUs (AMD EPYC).", "r²SCAN single point, 2 runs (9 atoms, 1,536 k-points): 3 s each on one H100 GPU.", "r²SCAN single point, 10 runs: from 9 s (9 atoms, 1,536 k-points) to 7.3 min (72 atoms, 192 k-points) on 16 vCPUs, summing to 31 min.", "r²SCAN single point (72 atoms, 192 k-points, spin-polarised): 4.7 min on 32 vCPUs (AMD EPYC).", "r²SCAN relaxation in a fixed cell, 20 runs (72 atoms, 3×3×3 k-mesh): from 44 s (5 steps) to 12 min (spin-polarised, 12 steps) on 16 vCPUs (AMD EPYC), summing to 74 min.", "Together these used 31 vCPU-hours and 5 s of an H100.", "Its runs, timed or not, include those on the perfect crystal, but not any shared ones behind its elements' energies and its competing phases."]}}